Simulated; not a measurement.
{"formula": "K3TaPo3Se", "space_group": "R3m", "property": "electric field gradients and quadrupole couplings", "method": {"name": "r²SCAN+rVV10", "program": "dft", "known_error": "In our tests on 74 crystals, 83 quadrupole couplings of various elements lay typically 10% from the measured ones, and within 25% four times in five, though small ones can be far off."}, "notes": ["The gradients are for atoms at rest. Vzz is the tensor's principal value of largest size. A coupling is the size of eQVzz/h, for the isotope's tabulated quadrupole moment Q (Stone, IAEA, INDC(NDS)-0833, 2021).", "Spin–orbit coupling is left out, which can move the gradients at and beside Ta and Po. In our tests it moved some heavy elements' by next to nothing, and Bi's in Bi₂Se₃ by over half.", "We haven't compared a gradient at Po with measurement, so the known error doesn't cover it.", "The remaining notes are on the crystal's structure and ground state.", "One compound that might be among its lowest competing phases, Ta₂₁Po₁₃ (structure by analogy, space group P6mm, with 136 atoms in its primitive cell), went uncalculated, so the energy above the hull may be too low.", "Nearly all the compounds of Po from which the hull is built are copies of like elements' compounds, so a missing competing phase is likelier than usual.", "Without spin–orbit coupling, the gap in r²SCAN+rVV10 of a compound of Pb, Bi or Po can be far wider than the real one, as it is in PbTe and Bi₂Te₃.", "With spin–orbit coupling a gap in r²SCAN+rVV10 is usually too narrow, so it needn't be nearer the real one than the gap without."], "caution": "Some of these results are doubtful; see the notes after them.", "structure": {"cell": {"a": 12.155, "c": 7.19}, "sites": [["K", "9b", 0.1526, 0.8474, 0], ["Ta", "3a", 0, 0, 0.6299], ["Po", "9b", 0.1228, 0.8772, 0.5095], ["Se", "3a", 0, 0, 0.959]], "relaxed_in": "r²SCAN+rVV10", "starting_structure": "a guess, made by putting other elements into another crystal's structure, with its cell estimated from like compounds, by learned potentials and a fit to DFT's volumes"}, "values": {"sites": {"K": {"Vzz_1e21_V_per_m2": -1.8, "asymmetry": 0.32, "Vzz_axis": "at 28° to its shortest bond (to Se)", "isotope": "39K", "quadrupole_coupling_size_MHz": 2.63, "highest_NQR_line_MHz": 1.34}, "Ta": {"Vzz_1e21_V_per_m2": -4.01, "asymmetry": 0.0, "isotope": "181Ta", "quadrupole_coupling_size_MHz": 308, "highest_NQR_line_MHz": 65.9}, "Po": {"Vzz_1e21_V_per_m2": 12.7, "asymmetry": 0.83}, "Se": {"Vzz_1e21_V_per_m2": -2.39, "asymmetry": 0.0}}}, "ground_state": {"method": "r²SCAN+rVV10", "program": "dft", "energy_above_hull_meV_per_atom": 28, "magnetic_order": "none"}, "notes_on_the_results": {"notes": ["Where the asymmetry is near 1, Vzz's sign and axis say little."]}, "run_times": {"this_property": ["r²SCAN+rVV10 single point with electric field gradients (8 atoms, 135 k-points): 62 s on 4 vCPUs (Intel Xeon)."]}}